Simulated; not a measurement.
{"formula": "La2Ir4ZnGe3", "space_group": "P-4m2", "property": "Mössbauer parameters", "of": {"nucleus": "193Ir"}, "method": {"name": "r²SCAN", "program": "dft", "known_error": "These runs use's own PAW data, which differ from the ground state's."}, "notes": ["Spin–orbit coupling is left out, which can move the gradients at and beside Ir. In our tests it moved some heavy elements' by next to nothing, and Bi's in Bi₂Se₃ by over half."], "structure": {"cell": {"a": 4.241, "c": 10.352}, "sites": [["La", "2g", 0, 0.5, 0.2542], ["Ir", "1a", 0, 0, 0], ["Ir", "1b", 0.5, 0.5, 0], ["Ir", "2g", 0, 0.5, 0.6333], ["Zn", "1c", 0.5, 0.5, 0.5], ["Ge", "1d", 0, 0, 0.5], ["Ge", "2g", 0, 0.5, 0.8722]], "relaxed_in": "r²SCAN", "starting_structure": "a calculated one from the Alexandria database"}, "values": {"sites": {"Ir1": {"isomer_shift_mm_per_s": -0.47, "quadrupole_splitting_mm_per_s": 1.18, "Vzz_1e21_V_per_m2": 7.63, "asymmetry": 0, "Vzz_axis": "along c"}, "Ir2": {"isomer_shift_mm_per_s": -0.51, "quadrupole_splitting_mm_per_s": 1.0, "Vzz_1e21_V_per_m2": 6.5, "asymmetry": 0, "Vzz_axis": "along c"}, "Ir3": {"isomer_shift_mm_per_s": 0.92, "quadrupole_splitting_mm_per_s": 3.24, "Vzz_1e21_V_per_m2": 20.8, "asymmetry": 0.25, "Vzz_axis": "at right angles to c"}}, "mean_isomer_shift_mm_per_s": 0.21}, "ground_state": {"method": "r²SCAN", "program": "dft", "energy_above_hull_meV_per_atom": 0, "magnetic_order": "none"}, "notes_on_the_results": {"notes": ["The parameters are for atoms at rest. Velocities are for the γ ray of 73 keV. The splitting has the sign of eQVzz, for the ground level's tabulated quadrupole moment Q of +751 mb (Stone, IAEA, INDC(NDS)-0833, 2021). A site's number counts its element's sites in the structure's order.", "By Löwdin's projections in the DFT code, Ir1's d orbitals hold 8.07 electrons, and dxy + dx²−y² − (dxz + dyz)/2 − dz² is −0.19, with z along the axis of Vzz; Ir2's d orbitals hold 8.07 electrons, and dxy + dx²−y² − (dxz + dyz)/2 − dz² is −0.19, with z along the axis of Vzz; Ir3's d orbitals hold 8.25 electrons, and dxy + dx²−y² − (dxz + dyz)/2 − dz² is −0.13, with z along the axis of Vzz. These counts move charge from anions to cations, so they compare only between sites with like neighbours, and to about 0.03 electron. A positive imbalance makes Vzz more positive, but uneven p orbitals, which aren't counted, often outweigh it.", "The isomer shift is against Ir metal, from the density at the nucleus by a straight line that is fitted to the measured shifts of 7 sites. So few sites make the known error itself unsure, and five of them are complex ions, which we calculated in salts of our own choice."]}, "run_times": {"this_property": ["r²SCAN single point with electric field gradients (10 atoms, 2,250 k-points): 2.7 min on 4 vCPUs (Intel Xeon).", "r²SCAN single point with electric field gradients on a coarser k-mesh as a check (10 atoms, 968 k-points): 77 s on 4 vCPUs (Intel Xeon).", "r²SCAN single point (10 atoms, 486 k-points): 46 s on 4 vCPUs (AMD EPYC).", "Together these used 19 vCPU-minutes."]}}